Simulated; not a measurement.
{"formula": "HfGeS", "space_group": "P4/nmm", "property": "electron–phonon coupling and superconductivity", "method": {"name": "Harmonic phonons and their coupling to the electrons by linear response in PBEsol, with spin–orbit coupling, and then the isotropic Eliashberg equations, with an assumed μ* of 0.13, the conventional value (arXiv:cond-mat/9604124), which we take at the phonons' root mean square energy", "program": "dft", "known_error": "In our tests on 11 heavy superconductors it gave 0.4 to 3.4 times the measured transition temperatures, and typically 0.8 times."}, "notes": ["The mesh of phonons stands for a supercell 13 Å wide. The electrons' smearing of 0.4 eV, with which the phonons were calculated, can hide a weak charge-density wave. For the sums over the Fermi surface, the phonons and their coupling were interpolated onto a much denser mesh.", "A transition temperature of zero means that none was found down to 0.1 K.", "It's in PBEsol since the DFT code's linear response in r²SCAN doesn't take spin–orbit coupling."], "caution": "Some of these results are doubtful; see the notes after them.", "structure": {"origin_choice": 2, "cell": {"a": 3.617, "c": 7.965}, "sites": [["Hf", "2c", 0.25, 0.25, 0.2731], ["Ge", "2a", 0.75, 0.25, 0], ["S", "2c", 0.25, 0.25, 0.6201]], "relaxed_in": "r²SCAN", "starting_structure": "a measured one from the Crystallography Open Database"}, "values": {"electron_phonon_coupling_lambda": 0.17, "lambda_by_the_element_that_moves": {"Hf": 0.08, "Ge": 0.06, "S": 0.04}, "three_lowest_branches_share_of_lambda_percent": 23, "most_strongly_coupled_share_of_the_zone_that_gives_half_of_lambda_percent": 37, "superconducting_temperature_K": 0.0, "superconducting_temperature_at_other_mu_star_K": {"0.10": 0, "0.16": 0}, "superconducting_temperature_anisotropic_K": 0.0, "sommerfeld_coefficient_with_phonon_enhancement_mJ_per_K2_per_mol_of_formula_units": 1.4, "states_of_both_spins_at_fermi_level_per_eV_per_atom": 0.17, "plasma_energy_eV": 3.0, "root_mean_square_fermi_speed_1e6_m_per_s": 0.59, "coupling_weighted_logarithmic_mean_phonon_energy_meV": 20, "coupling_weighted_root_mean_square_phonon_energy_meV": 23, "lambda_times_mean_square_phonon_energy_meV2": 91, "phonon_energy_below_which_half_of_lambda_lies_meV": 20, "highest_phonon_energy_meV": 39}, "ground_state": {"method": "r²SCAN", "program": "dft", "energy_above_hull_meV_per_atom": 0, "magnetic_order": "none"}, "notes_on_the_results": {"notes": ["The values aren't for the structure given, but for the one to which it relaxes again in PBEsol without spin–orbit coupling, where its volume is 2.6% smaller.", "With an eighth of the points on the mesh for the Fermi surface, λ comes out 11% higher. The density of states on the mesh for the Fermi surface is 6% below the converged one, so λ is probably about as much too low. The figure that is given for the states at the Fermi level is the converged one, and not the mesh's. There were 2 runs, in which the phonons' mesh, the k-points and the Fermi surface's mesh stood for supercells of the following widths. At 13, 39 and 103 Å, the Fermi surface wasn't well resolved, and λ was 0.17. The run at 13, 39 and 154 Å gave this result. The phonons' own mesh wasn't refined. At q = (0, 0, 0.5), q = (0.5, 0, 0.5) and q = (0.5, 0.5, 0.5) in the reciprocal axes of the cell that is given, where a distortion would double the primitive cell, the phonons are merely interpolated, so an instability there could be missed."]}, "run_times": {"this_property": ["PBEsol single point, 2 runs (6 atoms): 6 s (100 k-points) and 7 s (968 k-points) on 4 vCPUs (AMD EPYC).", "PBEsol relaxation (6 atoms, 384 k-points, 6 steps): 9 s on 4 vCPUs (AMD EPYC).", "PBEsol+SOC DFPT electron–phonon coupling with its ground state, Boltzmann resistivity and Eliashberg equations, 2 runs (6 atoms, 432 k-points, 16-point q-mesh): 58 min (8,192-point fine k- and q-mesh) and 75 min (27,648-point fine k- and q-mesh) on 60 vCPUs (Intel Xeon).", "Together these used 132 vCPU-hours."]}}